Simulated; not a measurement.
{"formula": "Hf2Au", "space_group": "I4/mmm", "property": "relaxed structure and ground state", "method": {"name": "rev-vdW-DF2", "program": "VASP 6.6.1", "in_general": "The crystal is relaxed with density functional theory in VASP, a plane-wave PAW code, using rev-vdW-DF2, a nonlocal van der Waals functional, with spin. DFT starts from a learned potential's guess (PET-MAD or PET-OMat) where that lies near the starting structure, and from the starting structure too where the guess goes far. A few collinear magnetic orders are tried wherever a moment survives, and the relaxation keeps the starting symmetry unless such an order lowers it. All this is at 0 K, for perfectly ordered crystals, without zero-point energy, spin–orbit coupling or a Hubbard U. VASP gives the energies, forces and stresses, and our own optimiser moves the atoms and the cell, with the stress corrected for the finite cutoff."}, "structure": {"cell": {"a": 3.227, "c": 11.594}, "sites": [["Hf", "4e", 0, 0, 0.3376], ["Au", "2a", 0, 0, 0]], "relaxed_in": "rev-vdW-DF2", "starting_structure": "a measured one from the Crystallography Open Database", "before_relaxation": {"space_group": "I4/mmm", "cell": {"a": 3.231, "c": 11.606}, "sites": [["Hf", "4e", 0, 0, 0.34], ["Au", "2a", 0, 0, 0]]}}, "values": {"volume_Å3_per_atom": 20.12, "density_g_per_cm3": 15.24, "formation_energy_eV_per_atom": -0.455, "band_gap_eV": 0.0, "magnetic_order": "none"}, "measured": ["Measured at an unlisted temperature: a = 3.231 Å and c = 11.606 Å (Transactions of the Metallurgical Society of AIME 224, 195, 1962; COD 1510176). The relaxed volume is 0.3% smaller. In the measured cell, the relaxed fractional coordinates put every atom within 0.03 Å of its measured place."], "notes_on_the_results": {"notes": ["Relaxed Hf₂Au: space group I4/mmm, 3 atoms in the primitive cell, 20.12 Å³ per atom, 15.24 g/cm³", "Neighbours: Hf has 4 Au at 2.96 Å and 9 Hf (4 at 3.06, 4 at 3.23 and 1 at 3.77 Å). Au has 8 Hf at 2.96 Å and 4 Au at 3.23 Å [cuboctahedron].", "Formation energy: −0.455 eV per atom, from hcp Hf (space group P6_3/mmc) and fcc Au (space group Fm-3m).", "Magnetism: no moments. No lower state came from starting with parallel spins.", "Band gap (rev-vdW-DF2): none, so it is a metal. The density of states at the Fermi level, averaged over about 0.1 eV, is 0.39 per eV per atom."]}, "run_times": {"this_calculation": ["VASP, rev-vdW-DF2 single point, 3 runs (3 atoms, light settings): from 21 s (400 k-points) to 27 s (400 k-points, spin-polarised) on 16 vCPUs, summing to 70 s.", "The learned potential PET-OMat, finite-difference Hessian to precondition DFT's relaxation, 2 runs (3 atoms): 10 s each on 4 vCPUs (Intel Xeon).", "VASP, rev-vdW-DF2 relaxation, 2 runs (3 atoms, 3 steps): 63 s (400 k-points) and 2.2 min (1,728 k-points) on 16 vCPUs (Intel Xeon).", "VASP, rev-vdW-DF2 single point with band energies (3 atoms, 800 k-points, bands at 172 k-points): 55 s on 16 vCPUs (Intel Xeon).", "Together these used 87 vCPU-minutes."]}}